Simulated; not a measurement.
{"formula": "CaCo4As2", "space_group": "P4_2/mnm", "property": "Bader charges", "method": {"name": "r²SCAN, with Bader's analysis of the density", "program": "our DFT code", "known_error": "In our tests on over 100 crystals, our DFT code's and VASP's mean charges of an element differed by 0.01 e in the median, and by about 0.3 e at most, in perchlorates, where our DFT code's match a calculation with all the electrons."}, "notes": ["A Bader charge is not an oxidation state: in a salt it's usually smaller, and in an alloy it also counts how the atoms share the space.", "Our own script averages the atoms' charges, and gives any maximum of the density on a bond between two like atoms of a non-metal or metalloid to those atoms.", "Electrons between the atoms, as in an electride, count as an atom's unless the density has a maximum there.", "The remaining notes are on the crystal's structure and ground state.", "r²SCAN puts the magnetic metals Cr, Fe and Co too low in energy beside many of their compounds, so one that has been made can seem unstable, most of all where that element is among its competing phases.", "r²SCAN can give a metal moments that are too large, or that the real one lacks, and can choose the wrong order."], "values": {"mean_charges_e": {"Ca": 1.35, "Co": 0.11, "As": -0.9}, "mean_basin_volumes_Å3": {"Ca": 12.2, "Co": 12.2, "As": 19.6}}, "structure": {"cell": {"a": 7.248, "c": 3.816}, "sites": [["Ca", "2a", 0, 0, 0], ["Co", "8i", 0.1449, 0.5844, 0], ["As", "4f", 0.2829, 0.2829, 0]], "relaxed_in": "r²SCAN", "starting_structure": "a calculated one from the Alexandria database"}, "ground_state": {"method": "r²SCAN", "program": "our DFT code", "energy_above_hull_meV_per_atom": 99, "magnetic_order": "ferromagnetic"}, "run_times": {"this_property": ["Our DFT code, r²SCAN single point with Bader charges (14 atoms, 448 k-points, spin-polarised): 91 s on 16 vCPUs (Intel Xeon)."]}}